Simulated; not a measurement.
{"formula": "Ba2MgIrO6", "space_group": "Fm-3m", "property": "dielectric response", "method": {"name": "r²SCAN finite displacements for the vibrations and the Born charges, by forces and Berry phases, and HSE06 perturbation theory for the electronic permittivity, at 0 K, in its magnetic order and averaged over that order's domains", "program": "dft", "known_error": "In our tests of this method on magnetic insulators in which HSE06 gave a value, most of them with a U, the electronic permittivity was typically 5% from the measured one (12 crystals, whose mean errors reached 10%), and the static one typically 7% (15, many measured at room temperature, whose mean errors reached 21%), but no tested crystal had a moment on a 4d or 5d metal."}, "notes": ["Perturbation theory here doesn't take r²SCAN with spin, so the electronic permittivity is HSE06's, on the same structure.", "The indices and the reflectance, at normal incidence, hold well below the gap and above the vibrations, and the polarisability is by Clausius and Mossotti's relation.", "Tensors have x along a and y in the plane of a and b, and a Born tensor is that of the atom at its site's listed position, with a row for each direction of the field.", "The listed frequencies are harmonic, at Γ and transverse, with each degenerate set given once. Stability away from Γ wasn't calculated.", "The values leave out spin–orbit coupling.", "The remaining notes are on the crystal's structure and ground state.", "The magnetic orders were compared without spin–orbit coupling, which is strong on Ir, and can change which is lowest.", "r²SCAN can choose the wrong magnetic order, or give one to a crystal that really has none."], "caution": "Some of these results are doubtful; see the notes after them.", "values": {"static_permittivity": 17.9, "electronic_permittivity": 5.18, "ionic_permittivity": 12.7, "refractive_index": 2.28, "principal_refractive_indices": [2.276, 2.276, 2.276], "birefringence": 0.0, "reflectance_below_the_gap": 0.152, "electronic_polarisability_Å3_per_formula_unit": 18.3, "static_permittivity_tensor": [[17.9, 0, 0], [0, 17.9, 0], [0, 0, 17.9]], "electronic_permittivity_tensor": [[5.18, 0, 0], [0, 5.18, 0], [0, 0, 5.18]], "born_charges_e": [{"site": "Ba", "mean": 2.76}, {"site": "Mg", "mean": 3.39}, {"site": "Ir", "mean": 5.43}, {"site": "O", "mean": -2.39, "tensor": [[-3.56, 0, 0], [0, -1.81, 0], [0, 0, -1.81]]}], "infrared_active_frequencies_cm-1": [135, 292, 354, 600], "permittivity_that_each_adds": [4.74, 4.79, 1.96, 1.2], "other_optical_frequencies_cm-1": [123, 151, 296, 389, 541, 743], "highest_polar_longitudinal_frequency_cm-1": 700}, "structure": {"cell": {"a": 8.08}, "sites": [["Ba", "8c", 0.25, 0.25, 0.25], ["Mg", "4a", 0, 0, 0], ["Ir", "4b", 0.5, 0.5, 0.5], ["O", "24e", 0.26, 0, 0]], "relaxed_in": "r²SCAN", "starting_structure": "a calculated one from the Alexandria database"}, "ground_state": {"method": "r²SCAN", "program": "dft", "energy_above_hull_meV_per_atom": 0, "magnetic_order": "antiferromagnetic"}, "notes_on_the_results": {"notes": ["Of the 12.7 that the ions add to the mean permittivity, 4.79 comes from the vibration at 292 cm⁻¹ (kinetic energy 88% Mg and 11% O), 4.74 from that at 135 cm⁻¹ (53% Ba, 33% Ir and 13% O) and 1.96 from that at 354 cm⁻¹ (67% O and 27% Ir). The polar vibrations' mean frequency, weighted by what each adds and taken over inverse squares, is 194 cm⁻¹.", "The lowest optical vibration's kinetic energy is 100% Ba, and the highest one's 100% O.", "Where the gap without exact exchange is narrow or closed, as it is here, HSE06's electronic permittivity can be far off.", "Whether it has a gap depends on its magnetic state, since it is a metal in at least one other that was tried.", "The structure's symmetry forbids piezoelectricity.", "For comparison, the crystal was relaxed again and calculated wholly in PBEsol, with a U of 2.5 eV on Ir. Its volume there is 1.8% smaller. Its gap on the k-mesh is then 0.27 eV. That gives a mean electronic permittivity of 8.66 and a static one of 21.7, with the lowest vibration at 118 cm⁻¹. That relaxation, and any run in PBEsol with phonons or Berry phases, count in this record's times, but not in its values.", "The remaining notes are on the crystal's structure and ground state.", "Without a U, the gap in r²SCAN of a compound with moments on an open d shell can be several times too narrow."]}, "run_times": {"this_property": ["r²SCAN finite-difference Γ-point phonons with their ground state (20 atoms, 150 k-points, spin-polarised): 2.7 min on 16 vCPUs (AMD EPYC).", "r²SCAN single point with Berry-phase polarisation, 13 runs (20 atoms, 245 k-points, spin-polarised): 9 to 50 s each on 16 vCPUs (AMD EPYC), summing to 5.1 min.", "HSE06 single point (20 atoms, 36 k-points, spin-polarised): 27 s on 16 vCPUs (AMD EPYC).", "HSE06 DFPT permittivity and Born charges with their ground state (20 atoms, 36 k-points, further k-points of its own for the field's response, spin-polarised): 4.2 min on 32 vCPUs (AMD EPYC).", "PBEsol+U single point, 14 runs (20 atoms, spin-polarised): from 8 s (36 k-points) to 40 s (256 k-points) on 4 vCPUs (AMD EPYC), summing to 3.5 min.", "PBEsol+U search for the lowest filling of the orbitals, 2 runs (20 atoms, 18 k-points, spin-polarised, light settings): 6 to 8 s each on 4 vCPUs (AMD EPYC).", "PBEsol+U relaxation (20 atoms, 72 k-points, spin-polarised, 5 steps): 13 s on 16 vCPUs (AMD EPYC).", "PBEsol+U single point with band energies, 2 runs (20 atoms, 150 k-points, spin-polarised): 13 s (bands at 19 k-points) and 19 s (bands at 80 k-points) on 16 vCPUs (AMD EPYC).", "PBEsol+U single point with band energies (20 atoms, 150 k-points, bands at 11 k-points, spin-polarised): 26 s on 4 vCPUs (AMD EPYC).", "PBEsol+U DFPT Γ-point phonons, permittivity and Born charges with their ground state (20 atoms, 150 k-points, further k-points of its own for the field's response, spin-polarised): 2.6 min on 16 vCPUs (AMD EPYC).", "Together these used 5.6 vCPU-hours."]}}